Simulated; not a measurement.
{"film": "amorphous In–Ga–Zn oxide (In:Ga:Zn = 5:1:3)", "defect": "one added H", "method": "Plane-wave PAW DFT in VASP 6.6.1, with the potentials In_d, Ga_d_GW, Zn, O and H, at 450 eV, in a periodic amorphous cell of about 72 metal atoms, made self-consistent at the one k-point (¼, ¼, ¼). Each run begins with a rough one in PBEsol, which in a charged cell gives a BRMIX warning, as it starts from neutral atoms. Every run is a single point at a structure that r²SCAN relaxed in our DFT code, in a cell that a learned potential had quenched. A defect's structure is a minimum from a search about one site. It needn't be the lowest there, nor its charge the stable one. The cell has one defect for about 100 O, and a uniform background cancels any charge. Its O are matched to the perfect film's by the least movement, which also names any vacant site, and a distance from the defect is from the nearest of that site and its H. r²SCAN and LAK are meta-GGAs, and HSE06 is a screened hybrid. A shift is a core electron's binding energy, as XPS sees it, less its element's mean in the perfect cell. An initial-state shift has no hole, and is that of the depth of r²SCAN's 1s level, for the metals too. A shift with the hole comes from the cost in total energy of taking an electron from one atom's O 1s, In 3d, Ga 2p or Zn 2p shell and out of the cell, while the valence electrons relax, without spin, and the atoms and the other core electrons are held. That cost less the 1s level's depth is set against its mean over eight O, or two atoms of that metal, drawn at random from the perfect cell, and the difference is added to the initial-state shift. A defect's cell is aligned with the perfect one on the levels of the half of the atoms that lie furthest from the defect. The atoms described are any hydroxyl's O, the nearest metal to any H on metal and, where electrons are trapped, the nearby metal or pair of metals whose spheres gain most s electrons in r²SCAN. Beside an H, those must also match the metals that hold the electrons in our DFT code. If that leaves no O or no metal, the most changed one is added, which is that within 4 Å whose 1s level the defect moves most, up or down. In, Ga and Zn count as bonded to O within 2.65, 2.35 and 2.5 Å, and to H within 2.45, 2.2 and 2.25, and H to O within 1.3.", "film's_making": "The film is modelled by 6 cubic, periodic and stoichiometric cells of 168 atoms, with no surface and no hydrogen of their own. A learned potential cooled each from a melt, at 10 K/ps from 1,900 to 700 K, at no pressure. 2 more of this film's cells were dropped for beginning to crystallise. r²SCAN relaxed the cells to zero pressure, though a cube keeps a shear stress of about 1 GPa, and aged them: it put a vacancy (neutral, and +2) or a proton at each O, or a hydride beside each metal atom, relaxed, undid that and relaxed again, and kept any form that was over 0.04 eV lower with no O–O or metal–metal bond. A wider search can still find lower ones. A sputtered or ALD film isn't made so, and its structure may differ.", "known_errors": "An initial-state shift can have the wrong sign beside a defect: in our first 450 or so defects, r²SCAN's hole added 0.4 to 1.0 eV at a hydroxyl, and took 0.3 to 1.0 eV from a metal with trapped electrons, 0.2 ± 0.1 from a hydride's metal and 0.1 ± 0.2 from an O beside a vacancy. Beside a charged defect that was alone, with no free carriers, the shifts would be roughly 0.2 eV higher for each positive charge and lower for each negative one, which can be 100% of them, and that isn't added. The few drawn atoms leave the zero of the shifts with a hole unsure by about 0.04 eV, or 8% of a shift of 0.5 eV. In five defects' cells, a cutoff of 600 eV or four k-points moved r²SCAN's shifts by at most 0.01 eV, or 2% of their mean size. Between gases, such shifts were within about 5% of those of PySCF with all electrons, though each metal had only two or three gases. No larger cell was tried, and no second code has repeated a film.", "lab_check": "Against hydroxyls' measured O 1s shifts in eight crystalline hydroxides and oxyhydroxides, r²SCAN's were 14% (0.16 eV) off on average, mostly too small, which passes our bar of 25%. LAK's and HSE06's were 12% off. In amorphous InGaZnO₄, ZnGa₂O₄ and ZnAl₂O₄, seven separations of O 1s from a metal's line, less the same in that metal's own oxide, were 92% (0.23 eV) off in r²SCAN, which misses that bar, though the sources themselves scatter by 0.1 to 0.3 eV. The shifts of metal–metal bonds in GaSe and InSe had the right sign and were 33% too small, but are too few for a test. No shift at a vacancy or a hydride was checked.", "series": "XPS shifts: added H atoms in amorphous In–Ga–Zn oxide (In:Ga:Zn = 5:1:3)", "cell": {"name": "cell 6, site 143", "atoms_with_no_defect": "In40 Ga8 Zn24 O96", "side_Å": 12.89, "film's_density_g/cm³": 6.31}, "charge": "−1", "hydrogen_is": "H on metal", "atoms_within_4_Å_of_the_defect_or_described_below,_by_their_numbers_in_this_cell,_xyz_in_Å": "H 168: 0.00 0.00 0.00; In 39: -1.13 -0.47 1.34; In 5: 1.36 1.27 -0.37; O 120: 1.22 0.14 -2.19; O 74: -0.50 2.41 -0.80; Zn 69: -1.64 1.07 -1.83; O 143: -1.44 -2.26 0.29; O 83: 0.33 -0.51 2.81; O 165: -2.00 1.38 1.67; O 123: 3.08 -0.05 0.32; O 91: 1.74 2.06 1.78; O 148: 1.66 -2.77 -0.41; O 96: -1.88 -0.82 -2.55; Zn 58: -1.26 3.01 0.85; In 23: 1.75 -1.84 -2.23; Zn 64: -1.55 -2.52 -1.72; In 27: 2.79 -2.04 1.20; O 163: -2.38 -0.98 3.00; Zn 53: 0.69 1.20 -3.71; In 0: 1.92 0.74 3.38", "about_this_form": ["This form came from a search for H on metal, which usually isn't the lowest at this charge: in r²SCAN a hydroxyl beside a metal–metal bond is often lower.", "The film doesn't go back once this defect is undone, so its changes include a lasting rearrangement."], "atoms": [{"line": "O 1s of atom 96", "is": "the most changed O within 4 Å", "neighbours_(and_how_many_O_each_metal_has)": "Ga at 1.89 Å (4 O), Zn at 1.92 Å (4 O), Zn at 2.04 Å (4 O)", "from_the_defect_Å": 3.27, "in_the_perfect_film": "Ga at 1.89 Å (4 O), Zn at 1.93 Å (4 O), Zn at 1.95 Å (4 O)", "moved_from_there_Å": 0.1, "initial-state_shift_in_r²SCAN_eV": 0.1, "of_which_the_change_from_the_perfect_film_eV": -0.36, "shift_with_the_hole_eV": {"r²SCAN": 0.13, "LAK": 0.15, "HSE06": 0.08}}, {"line": "In 3d of atom 39", "is": "the nearest metal to an H on metal", "neighbours": "O at 2.07, 2.07, 2.10 and 2.15 Å; H at 1.81 Å; nearest metal Zn at 3.22 Å", "from_the_defect_Å": 1.81, "in_the_perfect_film": "O at 2.06, 2.08, 2.08, 2.15 and 2.22 Å; nearest metal Zn at 3.20 Å", "moved_from_there_Å": 0.22, "initial-state_shift_in_r²SCAN_eV": -0.21, "of_which_the_change_from_the_perfect_film_eV": 0.12, "shift_with_the_hole_eV": {"r²SCAN": -0.33, "LAK": -0.37, "HSE06": -0.32}}], "other_atoms_within_4_Å": {"columns": "the atom (and its neighbours), its distance from the defect in Å, its initial-state shift in r²SCAN, and the change in that from the perfect film, in eV", "rows": ["In 5 (5 O and 1 H, was 5 O) 1.90 0.00 -0.08", "O 120 (In2Zn) 2.51 -0.40 -0.28", "O 74 (In2Zn2) 2.59 0.13 -0.29", "Zn 69 (4 O) 2.68 0.01 -0.17", "O 143 (In2Zn2) 2.70 0.20 -0.09", "O 83 (In3) 2.87 -0.59 -0.06", "O 165 (In2Zn2) 2.95 0.06 0.34", "O 123 (In2Zn2) 3.09 -0.19 -0.14", "O 91 (In2Zn2) 3.23 -0.06 0.01", "O 148 (In3) 3.26 -0.35 0.00", "Zn 58 (4 O) 3.37 0.03 -0.39", "In 23 (5 O) 3.38 0.02 -0.04", "Zn 64 (4 O) 3.42 0.04 -0.29", "In 27 (5 O) 3.66 0.17 0.00", "O 163 (In3Ga) 3.96 -0.10 0.21", "Zn 53 (4 O) 3.96 -0.20 -0.37", "In 0 (5 O) 3.96 -0.12 0.05"]}, "initial-state_shifts_in_r²SCAN_of_the_cell's_96_O": {"mean_change_from_the_perfect_film_of_the_10_within_4_Å_eV": -0.07, "greatest_eV": {"here": 0.49, "at_the_same_sites_in_the_perfect_film": 0.65}, "number_over_+0.8_eV": {"here": 0, "at_the_same_sites_in_the_perfect_film": 0}}, "rough_addition_to_the_shifts_beside_the_defect_if_it_were_alone,_with_no_background_or_free_carriers,_as_a_point_charge_in_the_film's_calculated_static_permittivity_eV": -0.18, "mean_seconds_for_one_hole_on_16_vCPUs,_with_the_last_two_starting_from_r²SCAN's_orbitals": {"the start in PBEsol": 244, "r²SCAN": 430, "LAK": 502, "HSE06": 2386}, "run_times": ["r²SCAN ground state, with core levels and field gradients, in VASP, 2 runs (168 to 169 atoms): 610 to 766 s each on 16 vCPUs (AMD EPYC, Intel Xeon).", "single points with a core hole in r²SCAN, then LAK, then HSE06, in VASP, 2 runs (169 atoms): 2,794 to 4,332 s each on 16 vCPUs (AMD EPYC, Intel Xeon).", "LAK ground state, with core levels and field gradients, in VASP (169 atoms): 650 s on 16 vCPUs (Intel Xeon).", "HSE06 ground state, with core levels and field gradients, in VASP (169 atoms): 3,742 s on 16 vCPUs (Intel Xeon)."]}